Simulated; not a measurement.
{"formula": "Cs2LiCeCl6", "space_group": "Fm-3m", "property": "refractive index and optical absorption", "method": {"name": "r²SCAN+U by independent particles, moved to HSE06's gap, without excitons, local fields, phonons or spin–orbit coupling", "program": "dft", "known_error": "We have no test on magnets, and in our tests on 54 other crystals with direct gaps over 1.2 eV, it missed the refractive index measured below the gap by 3% on average."}, "notes": ["Spin–orbit coupling, which is left out, splits a partly filled f shell, and may change the gap and this spectrum markedly.", "The onsets share the error of HSE06's gap. We have no test on such magnets, and in our tests on 44 magnetic insulators of 3d metals HSE06 missed the measured gap by 0.7 eV on average.", "The remaining notes are on the crystal's structure and ground state.", "In our tests on UO₂, CeO₂ and CeF₃, the gap in r²SCAN+U was about 1 to 3 eV too narrow (against the measured gaps in Chen and Kaltsoyannis, J. Phys. Chem. C 126, 11426, 2022; Lukens et al., Chemical Science, 2023; and Itoh et al., Journal of Luminescence, 2009).", "r²SCAN+U can choose the wrong magnetic order, or give one to a crystal that really has none."], "caution": "Some of these results are doubtful; see the notes after them.", "structure": {"cell": {"a": 10.689}, "sites": [["Cs", "8c", 0.25, 0.25, 0.25], ["Li", "4a", 0, 0, 0], ["Ce", "4b", 0.5, 0.5, 0.5], ["Cl", "24e", 0.2429, 0, 0]], "relaxed_in": "r²SCAN+U (U = 1 eV on Ce)", "starting_structure": "a calculated one from the Open Quantum Materials Database"}, "values": {"refractive_index_at_long_wavelengths": 1.62, "electronic_permittivity": 2.62, "refractive_index_at_589_nm": 1.63, "abbe_number": 62, "onset_of_direct_absorption_at_1_per_μm_eV": 6.16, "onset_above_band_gap_eV": 1.33, "onset_of_direct_absorption_at_10_per_μm_eV": 7.84, "direct_absorption_at_589_nm_per_μm": 0, "efficiency_of_an_ideal_solar_cell_0.5_μm_thick_by_direct_absorption_percent": 0.0}, "ground_state": {"method": "r²SCAN+U", "program": "dft", "energy_above_hull_meV_per_atom": 1, "magnetic_order": "ferromagnetic", "kind_of_order_is_decided_in_this_method": false}, "notes_on_the_results": {"notes": ["Every transition is moved up by 2.68 eV, which makes the least direct gap 4.83 eV, as in HSE06. That is also its band gap.", "The transition across r²SCAN+U's least direct gap, at L, is forbidden or nearly so: its Kane energy 2|p|²/m is under 0.01 eV. No transition at that point up to 3.0 eV higher has a mean Kane energy of 1 eV.", "Direct absorption that is under 1 per μm, but can still matter in a thick piece, begins at the least direct gap of 4.83 eV.", "Up to 12 eV, the mean ε₂, smoothed by 0.1 eV, has peaks of 0.17 at 6.4 eV, 0.68 at 8.0 eV, 3.5 at 9.0 eV and 4.9 at 11.2 eV.", "The shift exceeds the gap that it corrects, so the strength of the absorption near the edge is uncertain. Where that absorption is strong, the index is uncertain too, even at long wavelengths. In a magnet one shift for all transitions is crude, and those within an ion's own shell, which colour many such crystals, are missing. r²SCAN+U misplaces the f levels of Ce, so the transitions from or to them are unreliable.", "The remaining notes are on the crystal's structure and ground state.", "The magnetic order is undecided, since the lowest states are too close to rank with confidence. The spins lie 7.6 Å or more apart and hardly couple, so they would be paramagnetic at all but the lowest temperatures."]}, "run_times": {"this_property": ["HSE06 single point with band energies (10 atoms, 3×3×3 k-mesh, bands at 3 k-points, spin-polarised): 61 s on 16 vCPUs (AMD EPYC).", "r²SCAN+U single point with independent-particle optics, 2 runs (10 atoms, 128 k-points, spin-polarised): 36 s (1 k-point for the optics, 32 empty bands) and 5.0 min (66 empty bands, k·p interpolation between the k-points) on 4 vCPUs (AMD EPYC).", "Together these used 39 vCPU-minutes."]}}